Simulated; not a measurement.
{"material": "amorphous SiO₂/largely crystalline HfO₂ with an oxide layer of 75% Lu and 25% Sc", "family": "dipole layers between amorphous silica and largely crystalline hafnia", "design": {"dopant": "Sc", "codopant": "Lu", "share": 75}, "added_cations_1e14_per_cm2": {"Lu": 5.44, "Sc": 1.81}, "method": "Learned potentials made this structure. NEP89 quenched the two films, and PET-MAD relaxed them, and then, with every mass set to 25 u, melted the middle of the stack at 5000 K, held it at 3200 K for 4.5 ps, cooled it to 1400 K in 9 ps and then to 100 K, and relaxed it. r²SCAN at 500 eV (PAW, Γ point, dipole correction) then relaxed it for up to 12 steps, towards 0.12 eV/Å. Atoms tagged 0 stayed where the potentials put them, and those tagged 2 moved as one body. The undoped stacks' and crystalline oxides' values were calculated beforehand in the DFT code, with the same PAW files. A threshold shift is the vacuum step of a blank, which is the same stack with a layer of HfO₂, less this stack's.", "check_against_measurements": "This method missed its check: for six elements, differences between mean shifts were 0.32 V off, where 0.25 was allowed and predicting no change gives 0.44. That supports a large change's direction, and not its size. The other quantities are unchecked. No measured shift was compared for Lu. Measured with Sc alone, in other stacks: −0.05 V for a whole film of its oxide, with fixed charge taken out (Adachi et al., ECS Transactions 11(4), 157, 2007).", "limits": "There is no silicon channel, gate metal or fixed charge, and the layer was put at the interface by hand. The potentials have no explicit long-range electrostatics. PET-MAD's energies favour large dipoles more than r²SCAN's do, so it probably exaggerates differences between layers. The slab's free faces can set its gap. The melt's height is fixed by an assumed volume for each oxide, which the added thickness mostly repeats.", "note": "This is one small glass. Its step scatters from glass to glass by 0.6 to 1.2 V, depending on the layer, so only the mean of many is a prediction. A state's shares are as the DFT code divides it among the atoms, and another division would give other shares.", "zero_of_the_shifts": "The blank only adds HfO₂ to HfO₂, which should shift nothing, yet its vacuum step lies 0.26 ± 0.05 V from that of the stack with no layer, for an unknown cause. So the zero of these shifts is unsure by about that much, and those from the blank were mostly more negative than the measured ones. This layer's mean shift is negative from the blank and positive from the stack with no layer, so the calculation doesn't show which way it moves a threshold.", "threshold_shift_of_all_cells_V": {"mean": -0.256, "standard_error": 0.078, "cells": 124, "mean_from_the_stack_with_no_layer": 0.012}, "r2SCAN": {"vacuum_step_hafnia_less_silica_eV": -2.764, "slab_gap_eV": 3.072, "highest_filled_state_shares": {"Si": 0.03, "O": 0.9, "Hf": 0.0, "Sc": 0.0, "Lu": 0.07}, "lowest_empty_state_shares": {"Si": 0.0, "O": 0.39, "Hf": 0.61, "Sc": 0.0, "Lu": 0.0}, "threshold_shift_V": 1.22, "largest_force_left_eV_per_angstrom": 0.119, "dopants": {"Lu": {"effective_coordination_number": 5.28, "oxygen_bond_angstrom": 2.208, "share_of_its_oxygens_on_Si": 0.35, "share_of_its_oxygens_on_Hf": 0.58}, "Sc": {"effective_coordination_number": 4.01, "oxygen_bond_angstrom": 2.036, "share_of_its_oxygens_on_Si": 0.3, "share_of_its_oxygens_on_Hf": 0.5}}, "Si_O_Si_bridges": 44, "oxygens_on_one_Si": 8, "O_O_bonds": 0}, "structure_from_the_learned_potentials": {"cell_angstrom": [10.5, 10.5, 29.0], "elements": "Si O Si Si Si O O O O Si O O Si O O O O O Si O O Si O O Si Si O Si O Si O O O O Si O O Si O Si O O O Si Si O Si Si Si O Si O O O Si O O O O O O O O Si O O O O O Si O O Hf O Hf O O O O O O Hf O O O Hf Hf O Hf O O Hf Hf Hf O O Hf O Hf O O Hf Hf Hf O Hf O O O Hf O O Hf Hf Hf O O O O O O Hf O O Hf O O O O O O O O O O Hf O O Hf Hf O O O O Sc O O O O Lu Lu O O Lu O O O Sc Lu Lu Lu O O O", "tags": "00001001110001000001110011011001110110111000011011000011100110111100100022121212221221212222211121112112212222112212212112211122222111111211111111111111111111111111", "positions_angstrom": [[8.664, 9.329, 6.242], [10.185, 8.838, 6.181], [7.684, 6.596, 6.095], [7.259, 2.282, 8.521], [8.915, 8.436, 11.18], [2.057, 10.131, 6.163], [5.978, 1.662, 7.727], [2.628, 5.07, 10.693], [3.932, 6.535, 12.346], [2.816, 2.365, 9.12], [9.453, 3.037, 5.248], [3.985, 9.291, 7.638], [4.941, 5.082, 6.268], [10.38, 0.235, 9.333], [10.035, 4.465, 7.497], [1.264, 8.725, 8.226], [8.048, 9.364, 7.762], [1.68, 3.224, 8.294], [7.469, 8.053, 8.561], [3.742, 0.034, 12.21], [3.639, 7.365, 9.705], [2.36, 0.564, 11.595], [6.226, 5.941, 5.752], [8.746, 0.332, 5.631], [5.297, 4.334, 9.162], [3.87, 6.145, 10.769], [8.416, 2.32, 7.405], [9.3, 0.819, 10.363], [4.186, 3.18, 9.248], [5.539, 1.998, 6.181], [4.389, 0.881, 5.911], [1.354, 6.325, 12.49], [10.34, 8.272, 10.403], [7.982, 1.455, 9.703], [3.386, 0.126, 6.952], [2.385, 1.873, 10.597], [0.344, 5.321, 9.782], [2.026, 5.938, 6.115], [8.714, 10.103, 11.296], [5.19, 10.366, 11.499], [6.788, 3.712, 9.088], [6.88, 1.986, 5.258], [7.811, 8.13, 5.493], [4.512, 8.522, 8.939], [0.859, 4.606, 8.411], [9.716, 1.82, 11.567], [9.611, 3.177, 12.568], [1.22, 8.806, 6.605], [1.089, 5.276, 11.232], [5.22, 5.341, 10.414], [9.922, 4.499, 5.868], [8.8, 5.603, 5.473], [1.813, 5.718, 7.716], [5.887, 7.891, 8.42], [2.742, 6.005, 13.354], [3.09, 6.701, 14.793], [6.226, 9.672, 12.545], [4.932, 5.23, 7.871], [3.539, 5.602, 5.65], [1.879, 9.815, 10.658], [1.513, 0.981, 12.895], [0.9, 5.006, 5.352], [4.931, 9.59, 10.088], [0.753, 9.351, 9.62], [7.808, 7.971, 10.105], [8.723, 7.764, 12.579], [4.967, 3.49, 5.957], [1.839, 7.519, 5.862], [8.538, 5.322, 16.088], [8.409, 1.913, 5.834], [7.998, 6.759, 7.709], [3.024, 1.074, 8.196], [6.147, 5.288, 22.226], [7.259, 3.538, 21.936], [4.703, 0.089, 19.637], [9.98, 0.036, 21.738], [5.781, 1.865, 20.118], [7.59, 1.789, 23.75], [3.1, 6.803, 17.946], [4.781, 1.786, 23.702], [9.979, 3.531, 21.734], [3.483, 0.035, 23.325], [5.789, 3.365, 17.967], [2.011, 0.035, 21.933], [7.261, 0.04, 21.936], [2.069, 8.758, 18.156], [0.896, 1.785, 22.215], [5.782, 5.298, 19.903], [0.897, 8.785, 22.218], [2.339, 8.786, 23.748], [2.338, 1.788, 23.741], [8.735, 3.536, 23.323], [0.897, 5.284, 22.216], [4.51, 7.53, 16.151], [5.783, 1.343, 11.3], [8.28, 2.01, 16.577], [6.148, 8.79, 22.224], [0.555, 7.259, 18.023], [9.798, 7.272, 19.666], [3.294, 9.116, 16.709], [4.731, 0.038, 21.742], [4.464, 6.936, 19.622], [1.693, 5.312, 18.378], [8.734, 0.038, 23.325], [7.592, 5.287, 23.752], [1.98, 1.92, 17.491], [10.033, 1.786, 23.694], [4.782, 5.287, 23.701], [2.009, 7.035, 21.934], [6.145, 1.789, 22.225], [0.612, 1.723, 20.131], [9.275, 8.495, 15.566], [3.484, 7.035, 23.326], [3.481, 3.535, 23.325], [9.966, 0.029, 19.565], [9.978, 7.034, 21.734], [4.781, 8.785, 23.698], [5.706, 7.376, 18.012], [2.338, 5.285, 23.747], [2.968, 2.417, 15.799], [3.433, 1.471, 18.95], [8.737, 7.036, 23.326], [7.591, 8.792, 23.752], [8.72, 10.16, 17.902], [4.5, 3.576, 19.506], [8.308, 3.896, 18.536], [4.73, 7.036, 21.741], [10.033, 5.284, 23.691], [4.73, 3.536, 21.742], [2.01, 3.537, 21.93], [10.033, 8.781, 23.694], [8.399, 7.035, 18.18], [0.665, 8.778, 20.063], [5.933, 8.774, 20.117], [3.208, 5.281, 19.939], [7.225, 8.812, 18.496], [5.127, 5.534, 16.228], [7.259, 7.039, 21.941], [7.218, 1.94, 18.232], [9.803, 3.297, 19.682], [3.437, 8.896, 19.595], [1.064, 5.196, 16.415], [0.524, 3.312, 18.066], [0.252, 5.31, 19.923], [1.65, 2.352, 14.227], [0.588, 1.597, 15.955], [6.111, 8.268, 15.474], [8.148, 0.253, 14.277], [3.034, 3.815, 17.952], [7.522, 8.757, 14.011], [3.319, 4.566, 15.822], [8.6, 8.862, 20.016], [2.685, 4.394, 13.765], [9.722, 3.549, 16.15], [6.117, 0.088, 18.181], [10.243, 3.062, 14.082], [1.007, 0.021, 18.065], [9.772, 6.822, 16.352], [6.87, 5.348, 17.537], [9.413, 0.184, 15.913], [7.439, 1.238, 12.527], [8.043, 3.287, 12.73], [8.604, 1.614, 19.701], [0.22, 4.12, 11.901]]}, "structure_after_r2SCAN": {"cell_angstrom": [10.5, 10.5, 29.0], "elements": "Si O Si Si Si O O O O Si O O Si O O O O O Si O O Si O O Si Si O Si O Si O O O O Si O O Si O Si O O O Si Si O Si Si Si O Si O O O Si O O O O O O O O Si O O O O O Si O O Hf O Hf O O O O O O Hf O O O Hf Hf O Hf O O Hf Hf Hf O O Hf O Hf O O Hf Hf Hf O Hf O O O Hf O O Hf Hf Hf O O O O O O Hf O O Hf O O O O O O O O O O Hf O O Hf Hf O O O O Sc O O O O Lu Lu O O Lu O O O Sc Lu Lu Lu O O O", "tags": "00001001110001000001110011011001110110111000011011000011100110111100100022121212221221212222211121112112212222112212212112211122222111111211111111111111111111111111", "positions_angstrom": [[8.664, 9.329, 6.242], [10.185, 8.838, 6.181], [7.684, 6.596, 6.095], [7.259, 2.282, 8.521], [8.9, 8.44, 11.184], [2.057, 10.131, 6.163], [5.978, 1.662, 7.727], [2.598, 5.074, 10.659], [3.852, 6.553, 12.324], [2.815, 2.364, 9.115], [9.453, 3.037, 5.248], [3.985, 9.291, 7.638], [4.941, 5.082, 6.268], [10.358, 0.222, 9.318], [10.035, 4.465, 7.497], [1.264, 8.725, 8.226], [8.048, 9.364, 7.762], [1.68, 3.224, 8.294], [7.469, 8.053, 8.561], [3.683, 0.044, 12.239], [3.63, 7.365, 9.691], [2.31, 0.576, 11.598], [6.226, 5.941, 5.752], [8.746, 0.332, 5.631], [5.291, 4.333, 9.162], [3.844, 6.143, 10.747], [8.416, 2.32, 7.405], [9.28, 0.803, 10.345], [4.184, 3.177, 9.25], [5.539, 1.998, 6.181], [4.389, 0.881, 5.911], [1.256, 6.378, 12.397], [10.322, 8.262, 10.401], [7.936, 1.426, 9.716], [3.386, 0.126, 6.952], [2.365, 1.872, 10.591], [0.296, 5.345, 9.751], [2.026, 5.938, 6.115], [8.712, 10.102, 11.295], [5.106, 10.398, 11.475], [6.788, 3.714, 9.087], [6.88, 1.986, 5.258], [7.811, 8.13, 5.493], [4.512, 8.522, 8.939], [0.859, 4.606, 8.411], [9.686, 1.834, 11.526], [9.551, 3.225, 12.451], [1.22, 8.806, 6.605], [1.059, 5.291, 11.174], [5.196, 5.33, 10.428], [9.922, 4.499, 5.868], [8.8, 5.603, 5.473], [1.813, 5.718, 7.716], [5.887, 7.891, 8.42], [2.619, 6.075, 13.294], [2.888, 6.814, 14.726], [6.174, 9.693, 12.467], [4.932, 5.23, 7.871], [3.539, 5.602, 5.65], [1.842, 9.814, 10.677], [1.439, 1.015, 12.877], [0.9, 5.006, 5.352], [4.868, 9.618, 10.074], [0.738, 9.342, 9.617], [7.798, 7.969, 10.109], [8.698, 7.813, 12.607], [4.967, 3.49, 5.957], [1.839, 7.519, 5.862], [8.279, 5.392, 16.067], [8.409, 1.913, 5.834], [7.998, 6.759, 7.709], [3.024, 1.074, 8.196], [5.777, 5.408, 22.162], [6.889, 3.658, 21.872], [4.406, 0.211, 19.568], [9.61, 0.156, 21.674], [5.454, 1.999, 20.059], [7.22, 1.909, 23.686], [2.808, 6.91, 17.873], [4.411, 1.905, 23.638], [9.609, 3.651, 21.67], [3.113, 0.155, 23.261], [5.459, 3.496, 17.888], [1.641, 0.154, 21.869], [6.89, 0.16, 21.873], [1.778, 8.867, 18.051], [0.525, 1.905, 22.151], [5.454, 5.425, 19.848], [0.527, 8.905, 22.154], [1.969, 8.906, 23.684], [1.968, 1.908, 23.677], [8.365, 3.655, 23.259], [0.527, 5.404, 22.152], [4.282, 7.678, 16.074], [5.668, 1.387, 11.274], [8.071, 2.119, 16.568], [5.778, 8.909, 22.16], [0.266, 7.346, 17.987], [9.481, 7.387, 19.607], [3.014, 9.229, 16.627], [4.361, 0.158, 21.678], [4.146, 7.071, 19.547], [1.386, 5.428, 18.339], [8.364, 0.158, 23.261], [7.222, 5.406, 23.688], [1.704, 2.045, 17.423], [9.663, 1.906, 23.631], [4.411, 5.407, 23.637], [1.639, 7.155, 21.87], [5.775, 1.908, 22.162], [0.283, 1.832, 20.074], [9.112, 8.582, 15.545], [3.114, 7.154, 23.262], [3.111, 3.655, 23.261], [9.657, 0.132, 19.491], [9.608, 7.154, 21.67], [4.411, 8.905, 23.634], [5.41, 7.512, 17.961], [1.968, 5.405, 23.683], [2.751, 2.533, 15.784], [3.135, 1.57, 18.878], [8.367, 7.156, 23.262], [7.221, 8.912, 23.688], [8.465, 10.202, 17.835], [4.196, 3.702, 19.433], [7.926, 4.02, 18.576], [4.36, 7.156, 21.678], [9.663, 5.404, 23.627], [4.36, 3.656, 21.679], [1.64, 3.657, 21.866], [9.663, 8.901, 23.63], [8.098, 7.141, 18.128], [0.34, 8.888, 20.004], [5.605, 8.893, 20.058], [2.879, 5.415, 19.883], [6.932, 8.929, 18.441], [4.877, 5.684, 16.191], [6.889, 7.159, 21.878], [6.914, 2.096, 18.16], [9.481, 3.405, 19.61], [3.126, 9.028, 19.499], [0.788, 5.308, 16.349], [0.202, 3.426, 17.999], [-0.067, 5.42, 19.881], [1.513, 2.436, 14.158], [0.376, 1.709, 15.88], [5.922, 8.402, 15.458], [8.007, 0.332, 14.22], [2.72, 3.926, 17.918], [7.395, 8.812, 13.968], [3.077, 4.695, 15.808], [8.272, 8.972, 19.976], [2.545, 4.474, 13.736], [9.505, 3.646, 16.021], [5.849, 0.22, 18.142], [10.087, 3.141, 14.003], [0.712, 0.125, 17.993], [9.538, 6.891, 16.311], [6.598, 5.478, 17.487], [9.23, 0.266, 15.881], [7.379, 1.304, 12.408], [7.98, 3.381, 12.538], [8.293, 1.706, 19.607], [0.267, 4.076, 11.844]]}, "run_times": ["melt and quench of 2 cells with the learned potential PET-MAD, 64 runs (164 atoms): 2,024 to 5,140 s each on 4 vCPUs (AMD EPYC, Intel Xeon).", "r²SCAN relaxation, 128 runs (164 atoms): 130 to 1,020 s each on 16 vCPUs (AMD EPYC, Intel Xeon).", "HSE06 single point, 4 runs (164 atoms): 425 to 596 s each on 16 vCPUs (AMD EPYC)."]}